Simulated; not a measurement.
{"title": "Selective deposition: binding and first reactions of Si(nPr)(OMe)₃ [trimethoxy(propyl)silane] on methylated amorphous SiO₂ (a model of SiOCH), with 2.8 Si–CH₃ and 1.4 OH per nm²", "notation": "A star marks what is bound to the surface. nPr is propyl and OMe is methoxo.", "series": [{"series": "Selective deposition: Si(nPr)(OMe)₃ [trimethoxy(propyl)silane] on each surface", "what_changes": "the surface"}, {"series": "Selective deposition: each inhibitor on methylated amorphous SiO₂ (a model of SiOCH), with 2.8 Si–CH₃ and 1.4 OH per nm²", "what_changes": "the inhibitor"}], "method": {"slab": "The slab was cut from a glass that the learned potential PET-MAD-S 1.6 quenched from the melt, and that r²SCAN+rVV10 relaxed to zero stress. Its lower part is held, and the cut bonds there are capped with H or OH. That potential chose which silanols to condense, and CH₃ then took the place of four of the six OH that were left. One OH lies in the open, and the other is sheltered, on a Si that also bears a CH₃. r²SCAN+rVV10 relaxed that, and found none of a learned potential's annealed forms lower. For this record DFT relaxed all but the 34 held atoms of the slab's 109 (Si₂₉C₄H₂₀O₅₆), in a periodic cell of 12.05 by 12.04 Å at 91° (1.45 nm²) that is 35 Å high.", "dft": "Plane-wave PAW DFT, with a cutoff of 540 eV (around which the plane waves fade out), the Γ point alone, Gaussian smearing of 0.01 eV and a dipole correction. Each gas is one molecule in a box, at the same cutoff. Structures were converged on r²SCAN+rVV10's own forces, to 0.03 eV/Å unless a doubt says otherwise, by our optimiser, in which a learned potential only chooses the next point. Each energy is then a single point with a search for lower electronic states, magnetic ones included. The values in HSE06-D3(BJ), optB88-vdW, rev-vdW-DF2 and ωB97M-V are such single points on r²SCAN+rVV10's structures, and not those methods' own minima or saddles.", "search_for_poses": "Poses of the whole molecule were proposed by the learned potential PET-MAD-S 1.6.0 and another learned potential, from 240 starts and by brief heating. DFT relaxed 6 of the lowest. The bound state is the lowest that stayed whole, of those and of the reactions' own starts, and a lower one may exist.", "search_for_reactions": "The sorts of reaction were chosen by rule, from the molecule's groups and the face's sites. Each was searched with the potential PET-MAD (PET-MAD-S 1.6, learned from r²SCAN without spin), with D3(BJ) added, from many docked starts at a few sites of each kind and from the lowest poses, by climbing from half-made bonds and by driving them. A second search with a learned potential proposed further paths. DFT followed the likeliest paths of the likeliest sorts, going by their tops and by how firmly their products are held. A product is its own path's, and a lower one may lie at another site. A saddle has a negative curvature in DFT, and was followed down on both sides. No barrier was searched for between the gas, the bound state and a path's own start. A lower path, or another reaction altogether, may exist.", "warnings": "The optimiser's points go through the program's interface for dynamics, which can warn of a trajectory's energy whenever the search jumps to an unrelated structure. A real change of electronic state at a given structure shows against its single point, and is then listed as a doubt.", "states": "All of these are r²SCAN+rVV10's, unless a key names another method. An atom's number is its place in the cell, and a bonded neighbour is any atom within about 1.3 times the sum of the covalent radii, which at a saddle can be a mere contact. Energies count from the surface before the step, with any arriving gas far away. An imaginary wavenumber is from DFT's curvature along a direction that the optimiser's model gave, so its size is a lower limit. A slab's gap and edges are those of the whole thin slab at its k-points, surface states and underside included, so they aren't the material's own. Where a molecule has no bound empty level, its LUMO is a state of its box. The dipole is the whole cell's, and is positive where its positive end is on top. Lists of vibrations hold the other atoms still, and so can give a smaller imaginary one. Positions are those of the molecule and the atoms that hold it, with the vacuum along +z."}, "known_errors": ["This method's transition states missed our check against measurements: r²SCAN+rVV10 put 18 of 19, mostly of small molecules on silicon and metals, lower against the gas than experiments do, and was off by 0.38 eV on average (76% of their mean size, or 3.7 decades in a rate at 250 °C), and rev-vdW-DF2 by 0.30 eV (59%). A second check judged r²SCAN+rVV10's mean errors by pass marks that we fixed beforehand. Its measurements are mostly of small molecules, and its desorptions mostly of weakly bound ones, near 200 K. The 55 free-energy barriers to desorption from metals were 22% off, mostly too high, which passes, but is no better than guessing one value for all (rev-vdW-DF2 was 30% off, mostly too low, and misses). Without Au and Ag r²SCAN+rVV10's error is 32%, which would miss. The 31 on bare oxides and graphite were 18% off, which passes (rev-vdW-DF2 was 29% off, and misses). The 20 prefactors of desorption were 1.5 decades off, mostly too high, which only just passes, but is no better than guessing one value for all. The 16 free-energy barriers to a first reaction on metals were 26% off, mostly too low, which misses (rev-vdW-DF2 was 26% off, mostly too low, and misses). The 14 free-energy barriers to a layer's decomposition on metals were 51% off, mostly too high, which misses, and is no better than guessing one value for all (rev-vdW-DF2 was 50% off, and misses). The worst was four times too high, in a perfect layer that left its fragments no free site, and 3 more layers gave no value. The 10 chances that a precursor reacts at a collision were 4.2 decades off, too high in 8, which misses, and is no better than guessing one value for all (rev-vdW-DF2 was 4.0 decades off, too high in 8, and misses). About half of those references are our estimates from the dose that saturates a face, whereas the calculation is for its best site. The 12 chances that H₂ or CH₄ reacts at a collision with a metal were 1.6 decades off, too high in 12, which passes (rev-vdW-DF2 was 1.0 decades off, too high in 10, and passes). The 43 full layers' densities were 27% off, which misses. On metals the outcome was right for 42 of 43 molecules that react on heating, and 18 of 27 that leave whole, which misses. Another 5 of its slowest cases hadn't ended. No rate was checked for a precursor of Mo, Ru or Hf, on a native oxide, or for any precursor on a layer.", "In r²SCAN+rVV10, 39 bound states moved by 0.02 eV on average (1% of the binding), and by 0.2 eV at most. The tops of 34 fastest reactions moved by 0.11 eV (11% of the barrier): four were lower by 0.1 to 0.5 eV, and three were higher, the worst by 0.8 and 1.2 eV. Once a slower reaction's top fell by 0.5 eV, which made it the fastest. Both searches share their potentials and their rules for sites, so they can miss the same path.", "Outside the rates, energies are electronic ones, extrapolated to no smearing, with no zero-point, thermal or entropy terms and no spin–orbit coupling. They hold for this slab and coverage, and the slab's size wasn't varied for this case.", "The face is one ideal slab, without steps, defects or impurities other than any that its description names, and it carries one such molecule in each cell.", "These are calculated steps on ideal slabs, and no forecast of whether or where a film grows, even where the methods agree. A rule that we built on such steps called 22 of 50 published cases of selective deposition rightly (44%), where always saying “no selectivity” gets 25.", "The SiOCH slab may not be in its lowest form. "], "doubts": ["This is one patch of 1.5 nm² of one glass, whose sites differ from each other and from other patches'. It has strained small rings, and hollows about 5 Å deep. Its methyls are all on top, where a real low-k film also has them inside, and often pores."], "binding": {"value": {"quantity": "adsorption energy, which is negative where it binds. With its sign turned it's the barrier to desorption, if none lies in the way of adsorption", "eV": {"r²SCAN+rVV10": -1.0, "HSE06-D3(BJ)": -1.11, "optB88-vdW": -1.26, "rev-vdW-DF2": -0.93, "ωB97M-V": -1.05}, "agreement": "The slab's 5 methods with dispersion agree on the sign, and span 0.33 eV, or 33% of r²SCAN+rVV10's value."}, "relaxed_poses_above_the_lowest_in_r²SCAN+rVV10_eV": "0.00, 0.00, 0.02, 0.03, 0.31, 0.32. These are the relaxations' own energies, before any search for a lower magnetic state.", "held_by": "1 hydrogen bond between its O and the face's H", "shortest_distances_Å": {"its O to the face's H": 1.65}, "states": {"the surface alone": {"bonded_neighbours_Å": {"H107": "O106 0.96"}, "bader_charges_e": {"H107": 0.61}, "gap_eV": {"r²SCAN+rVV10": 6.29, "HSE06-D3(BJ)": 7.33}, "band_edges_from_the_vacuum_eV": {"r²SCAN+rVV10": {"highest_filled": -7.73, "lowest_empty": -1.43}, "HSE06-D3(BJ)": {"highest_filled": -8.57, "lowest_empty": -1.24}}, "dipole_e_Å": -0.13}, "the free molecule": {"bonded_neighbours_Å": {"Si110": "O132 1.63, O127 1.63, O122 1.64, C113 1.85", "O127": "C126 1.42, Si110 1.63"}, "bader_charges_e": {"Si110": 3.23, "O127": -1.41}, "homo_lumo_gap_eV": {"r²SCAN+rVV10": 6.5, "HSE06-D3(BJ)": 6.95}}, "the bound molecule": {"bonded_neighbours_Å": {"H107": "O106 0.99", "Si110": "O132 1.62, O122 1.64, O127 1.65, C113 1.85", "O127": "C126 1.43, Si110 1.65"}, "bader_charges_e": {"H107": 0.66, "Si110": 3.22, "O127": -1.4, "sum over the atoms from the gas": 0.04}, "gap_eV": {"r²SCAN+rVV10": 5.5, "HSE06-D3(BJ)": 6.47}, "dipole_e_Å": -0.06}}, "vibrations": {"method": "r²SCAN+rVV10, harmonic, with imaginary wavenumbers written as negative", "moving_atoms": "C6H17O3Si", "zero_point_energy_less_the_reactants_eV": 0.06, "wavenumbers_per_cm": [3175, 3120, 3099, 3096, 3094, 3091, 3081, 3061, 3058, 3054, 3030, 3012, 3011, 3008, 2993, 2990, 2988, 1504, 1500, 1499, 1497, 1496, 1492, 1489, 1487, 1484, 1479, 1475, 1470, 1430, 1395, 1359, 1332, 1235, 1232, 1213, 1208, 1206, 1184, 1178, 1177, 1135, 1095, 1084, 1067, 1046, 1026, 1008, 910, 847, 835, 830, 787, 756, 672, 652, 473, 375, 355, 300, 289, 278, 266, 195, 174, 162, 150, 145, 127, 116, 106, 102, 94, 79, 70, 62, 59, 52, 41, 38, 24]}, "positions_Å": "O106 11.06 0.91 15.91; H107 11.83 0.36 16.17; Si110 14.30 0.50 17.39; C111 15.78 3.93 15.42; C112 15.41 2.99 16.56; C113 14.74 1.71 16.06; H114 16.18 4.87 15.79; H115 16.51 3.48 14.75; H116 14.90 4.16 14.81; H117 16.31 2.74 17.13; H118 14.75 3.50 17.26; H119 13.82 1.97 15.50; H120 15.39 1.21 15.33; C121 12.60 2.08 18.72; O122 13.75 1.25 18.74; H123 11.69 1.48 18.61; H124 12.63 2.81 17.91; H125 12.55 2.62 19.67; C126 12.68 -1.64 17.50; O127 13.11 -0.48 16.78; H128 11.80 -2.04 16.99; H129 13.47 -2.40 17.49; H130 12.43 -1.39 18.53; C131 16.82 -0.09 18.15; O132 15.49 -0.49 17.87; H133 17.28 0.37 17.27; H134 16.86 0.60 19.00; H135 17.39 -0.99 18.41"}, "reactions": [{"sort": "exchange of its OMe with the face's O–H", "equation": "O–H* + Si(nPr)(OMe)₃ → O–Si(nPr)(OMe)₂* + MeOH", "reacting_bonds": {"where_the_path's_search_began": "at an OH bonded to one Si, with that group's own hydrogen", "bonds_to_form": ["H107–O122", "Si110–O106"], "bonds_to_break": ["O106–H107", "Si110–O122"]}, "outcome": "One saddle was found on the path.", "doubts": ["Some of these results are doubtful; see the notes after them."], "clusters": "A value “on a cluster” is the slab's in ωB97M-V, plus the named method's less ωB97M-V's on C6H20O4Si2, which is cut from each structure around the reacting atoms, with H on its 3 cut bonds. A gas is its own cluster. Those runs are the DFT code's, all-electron and scalar-relativistic, with the functionals in x2c-TZVPPall with added diffuse functions, and with no counterpoise correction. CCSD(T) is on restricted Hartree–Fock orbitals, with a frozen core and frozen natural orbitals, in x2c-TZVPPall, and MP2 adds the step to x2c-QZVPPall with diffuse functions, without extrapolating. Whatever the cluster leaves out, such as most of a molecule's binding by dispersion, stays the hybrid's. As a test of the cut, the change from r²SCAN+rVV10 to ωB97M-V in the reaction energy differs by 0.09 eV between cluster and slab, or 13% of that value.", "values": [{"quantity": "barrier, from the bound molecule to the highest saddle", "eV": {"r²SCAN+rVV10": 1.19, "HSE06-D3(BJ)": 1.28, "optB88-vdW": 1.21, "rev-vdW-DF2": 1.17, "ωB97M-V": 1.19}, "agreement": "The slab's 5 methods with dispersion span 0.11 eV, or 9% of r²SCAN+rVV10's value."}, {"quantity": "energy of the highest saddle, from the reactants apart", "eV": {"r²SCAN+rVV10": 0.19, "CCSD(T) on a cluster": 0.19, "HSE06-D3(BJ)": 0.17, "optB88-vdW": -0.05, "rev-vdW-DF2": 0.24, "ωB97M-V": 0.14}, "agreement": "The slab's 5 methods with dispersion disagree on the sign, and span 0.29 eV, or 153% of r²SCAN+rVV10's value."}, {"quantity": "reaction energy with all the products on the surface, from the reactants apart", "eV": {"r²SCAN+rVV10": -1.01, "CCSD(T) on a cluster": -1.12, "HSE06-D3(BJ)": -1.18, "optB88-vdW": -1.28, "rev-vdW-DF2": -0.93, "ωB97M-V": -1.1}, "agreement": "The slab's 5 methods with dispersion agree on the sign, and span 0.35 eV, or 35% of r²SCAN+rVV10's value."}, {"quantity": "reaction energy with the by-product in the gas, from the reactants apart", "eV": {"r²SCAN+rVV10": -0.67, "CCSD(T) on a cluster": -0.78, "HSE06-D3(BJ)": -0.85, "optB88-vdW": -0.88, "rev-vdW-DF2": -0.62, "ωB97M-V": -0.77}, "agreement": "The slab's 5 methods with dispersion agree on the sign, and span 0.26 eV, or 39% of r²SCAN+rVV10's value."}, {"quantity": "desorption energy of the by-product, which includes the surface's relaxation afterwards, with no barrier searched for", "eV": {"r²SCAN+rVV10": 0.34, "CCSD(T) on a cluster": 0.34, "HSE06-D3(BJ)": 0.33, "optB88-vdW": 0.4, "rev-vdW-DF2": 0.3, "ωB97M-V": 0.34}, "agreement": "The slab's 5 methods with dispersion agree on the sign, and span 0.10 eV, or 29% of r²SCAN+rVV10's value."}], "notes": ["Where two minima follow each other on the path, the saddle between them wasn't located. They can differ in conformation or in bonding."], "states": [{"state": "the path's start", "is": "a minimum", "energy_eV": -0.8, "lengths_Å": {"H107–O122": 1.74, "Si110–O106": 3.25, "O106–H107": 0.98, "Si110–O122": 1.66}, "bonded_neighbours_Å": {"O106": "H107 0.98, Si71 1.60", "H107": "O106 0.98", "Si110": "O132 1.63, O127 1.63, O122 1.66, C113 1.84", "O122": "C121 1.43, Si110 1.66"}, "bader_charges_e": {"O106": -1.51, "H107": 0.66, "Si110": 3.22, "O122": -1.41, "sum over the atoms from the gas": 0.03}, "gap_eV": {"r²SCAN+rVV10": 5.38, "HSE06-D3(BJ)": 6.35}, "dipole_e_Å": 0.1}, {"state": "the saddle", "is": "a saddle", "energy_eV": 0.19, "lengths_Å": {"H107–O122": 1.04, "Si110–O106": 2.11, "O106–H107": 1.46, "Si110–O122": 1.82}, "angles_deg": {"O106–H107–O122": 128, "Si110–O122–H107": 92, "H107–O106–Si110": 70, "O122–Si110–O106": 70}, "imaginary_wavenumber_per_cm": 209, "bonded_neighbours_Å": {"O106": "Si71 1.58, Si110 2.11", "H107": "O122 1.04", "Si110": "O132 1.63, O127 1.66, O122 1.82, O106 2.11, C113 1.86", "O122": "H107 1.04, C121 1.45, Si110 1.82"}, "bader_charges_e": {"O106": -1.6, "H107": 0.66, "Si110": 3.19, "O122": -1.33}, "gap_eV": {"r²SCAN+rVV10": 5.36, "HSE06-D3(BJ)": 6.42}, "dipole_e_Å": 0.08}, {"state": "intermediate 1", "is": "a minimum", "energy_eV": -0.03, "lengths_Å": {"H107–O122": 0.96, "Si110–O106": 1.74, "O106–H107": 2.2, "Si110–O122": 2.0}}, {"state": "the path's end", "is": "a minimum", "energy_eV": -1.01, "lengths_Å": {"H107–O122": 0.96, "Si110–O106": 1.64, "O106–H107": 5.89, "Si110–O122": 6.1}, "bonded_neighbours_Å": {"O106": "Si71 1.60, Si110 1.64", "H107": "O122 0.96", "Si110": "O127 1.62, O132 1.63, O106 1.64, C113 1.85", "O122": "H107 0.96, C121 1.42"}, "bader_charges_e": {"O106": -1.69, "H107": 0.58, "Si110": 3.23, "O122": -1.14}, "gap_eV": {"r²SCAN+rVV10": 4.87, "HSE06-D3(BJ)": 6.03}, "dipole_e_Å": -0.33}, {"state": "the surface after the step", "is": "a minimum", "lengths_Å": {"Si110–O106": 1.64}, "bonded_neighbours_Å": {"O106": "Si71 1.60, Si110 1.64", "Si110": "O127 1.62, O132 1.63, O106 1.64, C113 1.85"}, "bader_charges_e": {"O106": -1.69, "Si110": 3.23}, "gap_eV": {"r²SCAN+rVV10": 5.48, "HSE06-D3(BJ)": 6.47}, "band_edges_from_the_vacuum_eV": {"r²SCAN+rVV10": {"highest_filled": -6.78, "lowest_empty": -1.3}, "HSE06-D3(BJ)": {"highest_filled": -7.55, "lowest_empty": -1.08}}, "dipole_e_Å": -0.06}, {"state": "the leaving gas", "is": "a molecule of CH₄O", "lengths_Å": {"H107–O122": 0.96}, "bonded_neighbours_Å": {"H107": "O122 0.96", "O122": "H107 0.96, C121 1.42"}, "bader_charges_e": {"H107": 0.56, "O122": -1.11}, "homo_lumo_gap_eV": {"r²SCAN+rVV10": 6.42, "HSE06-D3(BJ)": 7.07}}], "vibrations_at_its_top": {"method": "r²SCAN+rVV10, harmonic, with imaginary wavenumbers written as negative", "moving_atoms": "C6H17O4Si", "zero_point_energy_less_the_reactants_eV": 0.06, "wavenumbers_per_cm": [3166, 3153, 3117, 3103, 3094, 3079, 3073, 3060, 3057, 3041, 3037, 3028, 3010, 3008, 2998, 2972, 2621, 1504, 1498, 1496, 1495, 1494, 1490, 1487, 1486, 1481, 1475, 1474, 1470, 1429, 1395, 1352, 1323, 1235, 1226, 1223, 1211, 1204, 1195, 1184, 1179, 1155, 1129, 1106, 1084, 1046, 1032, 1006, 938, 910, 849, 823, 789, 728, 688, 644, 549, 444, 406, 382, 334, 312, 304, 278, 263, 233, 224, 216, 195, 164, 154, 147, 146, 140, 130, 107, 107, 97, 94, 69, 53, 42, 32, -206]}, "positions_Å": {"the saddle": "Si71 10.36 0.70 14.55; O106 11.27 0.74 15.85; H107 11.71 -0.40 16.65; Si110 12.69 1.36 17.27; C111 15.77 3.06 14.89; C112 15.07 2.57 16.15; C113 13.76 1.83 15.82; H114 16.68 3.61 15.13; H115 16.04 2.23 14.24; H116 15.13 3.73 14.32; H117 15.72 1.91 16.72; H118 14.85 3.42 16.81; H119 13.15 2.43 15.14; H120 13.99 0.92 15.26; C121 13.30 -1.42 17.69; O122 12.29 -0.39 17.51; H123 14.15 -1.24 17.02; H124 12.84 -2.38 17.47; H125 13.63 -1.37 18.72; C126 13.53 1.26 19.84; O127 13.85 1.35 18.47; H128 14.44 1.01 20.39; H129 13.14 2.21 20.22; H130 12.77 0.49 20.05; C131 10.22 2.53 17.71; O132 11.58 2.31 17.99; H133 10.07 2.93 16.70; H134 9.64 1.61 17.79; H135 9.84 3.25 18.44", "the surface after the step": "Si71 10.33 0.69 14.49; O106 11.20 0.86 15.83; Si110 12.64 1.07 16.58; C111 15.69 3.83 15.64; C112 14.79 2.93 16.47; C113 13.76 2.19 15.62; H114 16.38 4.39 16.27; H115 16.27 3.25 14.92; H116 15.11 4.56 15.07; H117 15.40 2.20 17.01; H118 14.28 3.52 17.24; H119 13.16 2.91 15.04; H120 14.28 1.58 14.88; C126 12.98 -1.43 17.52; O127 13.43 -0.34 16.72; H128 13.79 -2.15 17.59; H129 12.72 -1.09 18.52; H130 12.12 -1.91 17.06; C131 11.15 2.34 18.49; O132 12.29 1.61 18.08; H133 10.39 2.39 17.70; H134 10.72 1.86 19.36; H135 11.45 3.36 18.76"}, "notes_on_the_results": {"doubts": ["Si110–O122 parted between intermediate 1 and the path's end, where no saddle was located, so the saddles given are those of other parts of the step."]}}], "rates": {"about": "Rates are by transition-state theory, from each named method's energies on r²SCAN+rVV10's structures, with a value for each temperature. The spread is the range of the methods' logarithms. rev-vdW-DF2 and optB88-vdW are close kin, so their agreement shows little. Gases are ideal, with their translation, rigid rotation, symmetry number and spin. Calculated vibrations are r²SCAN+rVV10's harmonic ones, of the whole molecule and of the surface's light atoms that it engages. A small imaginary one counts as real, and any under 50 cm⁻¹ is raised to that. Every site is taken to cover 0.2 nm², to match the calculated one, to ignore its neighbours and to trap each molecule that strikes it while it's empty. Desorption follows from that by detailed balance. “At once” marks a constant over kT/h, about 10¹³ s⁻¹, where this theory fails and no spread is given. A reaction's rate is how fast an unreacted site is converted for good, if that were its only reaction. A product can fall back until its by-product leaves, or until a further step uses it up, which is assumed to take a second. Only the time that a site spends unreacted is counted, so a rate can exceed that step's. The rate includes the wait for a molecule, so it can't exceed the collisions, and methods that all reach that limit may still differ on the barrier. Tunnelling, other conformers and a weakly bound molecule's free gliding are left out, so the spread isn't the whole error. These are single steps on an ideal face, and not rates of growth.", "celsius": [150, 250, 350, 450], "gas_pressure_Pa": 10, "log10_collisions_with_a_site_per_second": [4.3, 4.3, 4.2, 4.2], "the_whole_molecule": {"vibrations": "calculated", "entropy_of_adsorption_J_per_mol_K_at_250_C_and_1_bar": -222, "desorption": {"log10_prefactor_per_second_at_250_C": 19.6, "arrhenius_activation_energy_eV_at_250_C": {"r²SCAN+rVV10": 0.89, "rev-vdW-DF2": 0.83, "optB88-vdW": 1.15, "HSE06-D3(BJ)": 1.01, "ωB97M-V": 0.95}, "log10_rate_constant_per_second": {"r²SCAN+rVV10": [9.0, 11.0, 12.4, "at once"], "rev-vdW-DF2": [9.8, 11.7, 12.9, "at once"], "optB88-vdW": [5.8, 8.5, 10.3, 11.5], "HSE06-D3(BJ)": [7.6, 9.9, 11.5, 12.6], "ωB97M-V": [8.3, 10.5, 12.0, 13.0], "spread": [4.0, 3.2, 2.6, null]}}, "log10_share_of_sites_taken_if_it_did_not_react": {"r²SCAN+rVV10": [-4.7, -6.8, -8.2, -9.2], "rev-vdW-DF2": [-5.5, -7.4, -8.7, -9.6], "optB88-vdW": [-1.6, -4.2, -6.1, -7.3], "HSE06-D3(BJ)": [-3.3, -5.7, -7.3, -8.4], "ωB97M-V": [-4.0, -6.3, -7.7, -8.8], "spread": [3.9, 3.2, 2.6, 2.3]}}, "reactions": [{"equation": "O–H* + Si(nPr)(OMe)₃ → O–Si(nPr)(OMe)₂* + MeOH", "vibrations": "calculated", "over_its_transition_state_from_the_bound_molecule": {"log10_prefactor_per_second_at_250_C": 10.7, "arrhenius_activation_energy_eV_at_250_C": {"r²SCAN+rVV10": 1.17, "rev-vdW-DF2": 1.15, "optB88-vdW": 1.19, "HSE06-D3(BJ)": 1.26, "ωB97M-V": 1.17}, "log10_rate_constant_per_second": {"r²SCAN+rVV10": [-3.2, -0.5, 1.3, 2.6], "rev-vdW-DF2": [-3.0, -0.4, 1.4, 2.7], "optB88-vdW": [-3.4, -0.7, 1.1, 2.4], "HSE06-D3(BJ)": [-4.3, -1.5, 0.5, 1.9], "ωB97M-V": [-3.2, -0.6, 1.2, 2.5], "spread": [1.3, 1.1, 0.9, 0.8]}}, "log10_reverse_rate_constant_per_second": {"r²SCAN+rVV10": [-4.2, -1.5, 0.2, 1.5], "rev-vdW-DF2": [-3.8, -1.2, 0.5, 1.8], "optB88-vdW": [-4.5, -1.8, 0.0, 1.3], "HSE06-D3(BJ)": [-6.0, -3.0, -1.0, 0.5], "ωB97M-V": [-4.7, -1.9, -0.1, 1.2], "spread": [2.2, 1.8, 1.5, 1.3]}, "desorption_of_its_by_product": {"log10_rate_constant_per_second": {"r²SCAN+rVV10": [12.7, "at once", "at once", "at once"], "rev-vdW-DF2": ["at once", "at once", "at once", "at once"], "optB88-vdW": [12.0, 12.7, "at once", "at once"], "HSE06-D3(BJ)": [12.9, "at once", "at once", "at once"], "ωB97M-V": [12.7, "at once", "at once", "at once"]}}, "log10_chance_that_a_colliding_molecule_reacts_before_it_leaves": {"r²SCAN+rVV10": [-12.2, -11.6, -11.1, -10.8], "rev-vdW-DF2": [-12.8, -12.1, -11.6, -11.2], "optB88-vdW": [-9.3, -9.2, -9.2, -9.1], "HSE06-D3(BJ)": [-11.9, -11.4, -11.0, -10.7], "ωB97M-V": [-11.6, -11.1, -10.7, -10.5], "spread": [3.5, 2.9, 2.4, 2.1]}, "log10_rate_per_site_per_second": {"r²SCAN+rVV10": [-7.9, -7.3, -6.9, -6.6], "rev-vdW-DF2": [-8.5, -7.8, -7.3, -7.0], "optB88-vdW": [-5.0, -5.0, -5.0, -4.9], "HSE06-D3(BJ)": [-7.6, -7.1, -6.8, -6.5], "ωB97M-V": [-7.3, -6.8, -6.5, -6.3], "spread": [3.5, 2.8, 2.3, 2.1]}}]}, "run_times": ["placing of the adsorbate's starts, by geometry alone: 5 s on 4 vCPUs (AMD EPYC).", "relaxations with a learned potential, and not DFT, 2 runs (135 atoms): 2 to 72 s each on one shared H100.", "anneals by molecular dynamics, and relaxations with a learned potential, and not DFT, 2 runs (129 to 135 atoms): 63 to 68 s each on one shared H100.", "search for poses with the learned potential PET-MAD-S 1.6.0 and D3 (135 atoms): 1,915 s on 16 vCPUs (AMD EPYC).", "r²SCAN+rVV10 relaxation, with the learned potential PET-MAD choosing the steps, 11 runs (109 to 135 atoms): 37 to 83 s each on 16 vCPUs (AMD EPYC).", "r²SCAN+rVV10 single point, with a search for lower electronic states, 10 runs (109 to 135 atoms): 52 to 104 s each on 16 vCPUs (AMD EPYC, Intel Xeon).", "r²SCAN+rVV10 relaxation of a molecule in the DFT code, with the learned potential PET-MAD choosing the steps, 2 runs (6 to 26 atoms): 25 to 47 s each on 8 vCPUs (AMD EPYC).", "r²SCAN+rVV10 single point of a molecule in the DFT code, with a search for lower electronic states, 2 runs (6 to 26 atoms): 21 to 46 s each on 8 vCPUs (AMD EPYC).", "search for the step's paths with the learned potential PET-MAD and D3(BJ) (135 atoms): 3,429 s on 16 vCPUs (AMD EPYC).", "first guesses at the step's saddles with the learned potential PET-MAD and D3(BJ) (135 atoms): 438 s on 16 vCPUs (AMD EPYC).", "searches for saddles and their ends with a learned potential, and not DFT, 3 runs (135 atoms): 52 to 136 s each on one shared H100.", "turning groups about their bonds, with no energies: 2 s on 4 vCPUs (AMD EPYC).", "checks of the proposed structures with the learned potential PET-MAD and D3(BJ) (135 atoms): 233 s on 8 vCPUs (AMD EPYC).", "r²SCAN+rVV10 search for saddles and their ends in the DFT code, with the learned potential PET-MAD choosing the steps (135 atoms): 1,350 s on 16 vCPUs (AMD EPYC).", "rev-vdW-DF2 single point of a molecule in the DFT code, with a search for lower electronic states, 2 runs (6 to 26 atoms): 20 to 29 s each on 8 vCPUs (AMD EPYC).", "optB88-vdW single point of a molecule in the DFT code, with a search for lower electronic states, 2 runs (6 to 26 atoms): 19 to 28 s each on 8 vCPUs (AMD EPYC).", "HSE06-D3(BJ) single point of a molecule in the DFT code, with a search for lower electronic states (26 atoms): 13 s on one H200.", "ωB97M-V single point of a molecule in the DFT code, with a search for lower electronic states (26 atoms): 20 s on one H200.", "HSE06-D3(BJ) single point of a molecule in the DFT code, with a search for lower electronic states (6 atoms): 20 s on 8 vCPUs (AMD EPYC).", "ωB97M-V single point of a molecule in the DFT code, with a search for lower electronic states (6 atoms): 36 s on 8 vCPUs (AMD EPYC).", "rev-vdW-DF2 single point, with a search for lower electronic states, 2 runs (109 to 135 atoms): 49 to 112 s each on 16 vCPUs (AMD EPYC, Intel Xeon).", "optB88-vdW single point, with a search for lower electronic states, 2 runs (109 to 135 atoms): 37 to 69 s each on 16 vCPUs (AMD EPYC, Intel Xeon).", "HSE06-D3(BJ) single point, with a search for lower electronic states, 2 runs (109 to 135 atoms): 13 to 16 s each on one H200.", "ωB97M-V single point, with a search for lower electronic states, 2 runs (109 to 135 atoms): 28 to 30 s each on one H200.", "rev-vdW-DF2 single points on 4 structures in the DFT code, with a search for lower electronic states (135 atoms): 177 s on 16 vCPUs (AMD EPYC).", "optB88-vdW single points on 4 structures in the DFT code, with a search for lower electronic states (135 atoms): 171 s on 16 vCPUs (AMD EPYC).", "HSE06-D3(BJ) single points on 4 structures in the DFT code, with a search for lower electronic states (135 atoms): 64 s on one H200.", "ωB97M-V single points on 4 structures in the DFT code, with a search for lower electronic states (135 atoms): 135 s on one H200.", "r²SCAN+rVV10 force constants by finite differences in the DFT code, 12 runs (109 to 135 atoms): 84 to 1,670 s each on 16 vCPUs (AMD EPYC, Intel Xeon).", "r²SCAN+rVV10 force constants by finite differences in the DFT code, 2 runs (6 to 26 atoms): 135 to 1,872 s each on 8 vCPUs (AMD EPYC).", "single points of a molecule or a capped cluster in HSE06-D3(BJ), ωB97M-V, r²SCAN+rVV10, in a triple-zeta basis, in the DFT code, 7 runs (6 to 32 atoms): 6 to 35 s each on 8 vCPUs (AMD EPYC).", "CCSD(T) of a molecule or a capped cluster in a triple-zeta basis, with MP2 in a quadruple-zeta one, in the DFT code, 2 runs (6 atoms): 7 to 9 s each on 8 vCPUs (AMD EPYC).", "CCSD(T) of a molecule or a capped cluster in a triple-zeta basis, with MP2 in a quadruple-zeta one, in the DFT code, 5 runs (26 to 32 atoms): 57 to 188 s each on 32 vCPUs (AMD EPYC)."]}